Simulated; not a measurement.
{"formula": "Na2ZnTi3O8", "space_group": "R3m", "property": "spin–orbit splittings at the band edges", "method": {"name": "r²SCAN with spin–orbit coupling", "program": "dft", "known_error": "In our tests on 11 semiconductors with no atom heavier than tellurium, r²SCAN's split-off energies were typically 5% under the measured ones (in Carrier and Wei, arXiv:cond-mat/0403409), while its gaps are usually too narrow, and its spin splittings have had only one test against measurement (Sakano et al., arXiv:1205.3005)."}, "notes": ["The bands, and so the gap, were made self-consistent with spin–orbit coupling, with no atom moved.", "The remaining notes are on the crystal's structure and ground state.", "The gap in r²SCAN is typically 20 to 30% too narrow, by our tests."], "structure": {"cell": {"a": 5.987, "c": 16.641}, "sites": [["Na", "3a", 0, 0, 0], ["Na", "3a", 0, 0, 0.3649], ["Zn", "3a", 0, 0, 0.5708], ["Ti", "9b", 0.1685, 0.8315, 0.8308], ["O", "3a", 0, 0, 0.2295], ["O", "3a", 0, 0, 0.7729], ["O", "9b", 0.1522, 0.8478, 0.107], ["O", "9b", 0.1808, 0.8192, 0.5651]], "relaxed_in": "r²SCAN", "starting_structure": "a calculated one from the Alexandria database"}, "values": {"r²SCAN_gap_without_the_coupling_eV": 2.98, "r²SCAN_gap_with_the_coupling_eV": 2.97, "valence_top_at": "Γ", "conduction_bottom_at": "Γ", "valence_spin_splitting_meV": 0, "valence_spin_splitting_coefficient_α_eV_Å": "under 0.05", "conduction_spin_splitting_meV": 0}, "ground_state": {"method": "r²SCAN", "program": "dft", "energy_above_hull_meV_per_atom": 56, "magnetic_order": "none"}, "notes_on_the_results": {"notes": ["Without the coupling, neither edge is a threefold level that lies clear of the other bands, so no split-off energy is given.", "Spins at the valence edge: the band's two branches lie within 1 meV of each other. Near Γ they have no splitting that is linear in k, or one with a coefficient under 0.05 eV Å. The fit gives about 0.011, which is too small to be resolved here.", "Spins at the conduction edge: the band's two branches lie within 1 meV of each other. At Γ the level is fourfold, or nearly, so no one linear coefficient describes it."]}, "run_times": {"this_property": ["r²SCAN+SOC single point with band energies (14 atoms, 4×4×4 k-mesh, with a search for the band edges over many further k-points): 35 s on 16 vCPUs (Intel Xeon)."]}}